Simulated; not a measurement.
{"formula": "ZrVGa2", "space_group": "Pnma", "property": "Bader charges", "method": {"name": "r²SCAN, with Bader's analysis of the density", "program": "our DFT code", "known_error": "In our tests on over 100 crystals, our DFT code's and VASP's mean charges of an element differed by 0.01 e in the median, and by about 0.3 e at most, in perchlorates, where our DFT code's match a calculation with all the electrons."}, "notes": ["Sites are numbered by element in the order of the structure's list, and are given only where an element's atoms differ by 0.05 e or more.", "A Bader charge is not an oxidation state: in a salt it's usually smaller, and in an alloy it also counts how the atoms share the space.", "Our own script averages the atoms' charges, and gives any maximum of the density on a bond between two like atoms of a non-metal or metalloid to those atoms.", "Electrons between the atoms, as in an electride, count as an atom's unless the density has a maximum there."], "caution": "The crystal's structure or ground state is in some doubt; see the notes after the results.", "structure": {"cell": {"a": 7.092, "b": 3.722, "c": 10.192}, "sites": [["Zr", "4c", 0.2271, 0.25, 0.1953], ["V", "4c", 0.4517, 0.25, 0.9102], ["Ga", "4c", 0.0715, 0.25, 0.8403], ["Ga", "4c", 0.2883, 0.25, 0.4814]], "relaxed_in": "r²SCAN", "starting_structure": "a calculated one from the Alexandria database"}, "values": {"mean_charges_e": {"Zr": 1.35, "V": 0.43, "Ga": -0.89}, "charges_of_unlike_sites_e": {"Ga1": -0.99, "Ga2": -0.78}, "mean_basin_volumes_Å3": {"Zr": 15.5, "V": 14.2, "Ga": 18.8}}, "ground_state": {"method": "r²SCAN", "program": "our DFT code", "energy_above_hull_meV_per_atom": 89, "magnetic_order": "antiferromagnetic"}, "notes_on_the_results": {"notes": ["The remaining notes are on the crystal's structure and ground state.", "Only some starts reach its moments, and DFT often gives such a metal moments that the real one lacks, so this one's may not be real."]}, "run_times": {"this_property": ["Our DFT code, r²SCAN single point with Bader charges (32 atoms, 168 k-points, spin-polarised): 2.8 min on 16 vCPUs (Intel Xeon)."]}}